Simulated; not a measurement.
{"formula": "AgSi2BO6", "space_group": "C2/c", "property": "phonon spectrum", "method": {"name": "harmonic phonons by finite displacements in r²SCAN", "program": "The DFT code for the forces and phonopy 4.13 for the interpolation, with our own scripts for the force constants and sums", "known_error": "In our tests of r²SCAN on insulators without moments, the highest optical frequency at Γ, without any longitudinal shift, was typically 1.3% from the measured one (91 crystals) and the entropy at 298 K 1.2% (62), with nine in ten within about 6 and 4%, but one soft polar mode was 30% too low."}, "notes": ["The force constants are from frozen waves at 6 distinct wavevectors, on a superlattice that is at least 10 Å across.", "The LO–TO splitting is from Born charges and ε∞ found by perturbation theory with r²SCAN.", "The optical frequencies at Γ are without the shift of the longitudinal modes.", "The sums over the modes are given whether or not the crystal survives to each temperature, and leave out anharmonicity and thermal expansion.", "An instability between the calculated wavevectors could be missed, as could a weak one to a uniform strain.", "The Debye temperature is that of a Debye spectrum with the same mean frequency, and can lie far from the usual one, which rests on the sound waves.", "The dispersion's lines are in the reciprocal axes of the conventional cell, and run from Γ up to the wave that doubles the primitive cell. A point with * is interpolated, which is least sure for the lowest branches, and can make a real mode imaginary. At ζ = 0 the longitudinal modes have their shift for that direction.", "Wavevectors q are in the reciprocal axes of the conventional cell. After ≡ comes the shortest equivalent one.", "The remaining notes are on the crystal's structure and ground state.", "r²SCAN puts Cu's and Ag's filled d levels too high, so such a compound's gap is typically 0.8 to 1.5 eV too narrow, and can close."], "structure": {"cell": {"a": 9.721, "b": 10.216, "c": 5.421, "beta": 119.3}, "sites": [["Ag", "4e", 0, 0.1242, 0.25], ["Si", "8f", 0.204, 0.4157, 0.1004], ["B", "4e", 0, 0.7824, 0.25], ["O", "8f", 0.0841, 0.2939, 0.0065], ["O", "8f", 0.1122, 0.1304, 0.7161], ["O", "8f", 0.1766, 0.4944, 0.8195]], "relaxed_in": "r²SCAN", "starting_structure": "a calculated one from the Alexandria database"}, "values": {"has_imaginary_modes": false, "highest_frequency_cm-1": 1228, "optical_frequencies_at_gamma_cm-1": [48, 58, 61, 62, 71, 90, 101, 101, 133, 182, 209, 216, 240, 244, 275, 288, 312, 312, 330, 335, 370, 396, 402, 404, 409, 424, 431, 472, 478, 518, 523, 546, 579, 586, 598, 639, 671, 750, 768, 799, 804, 843, 897, 915, 931, 958, 971, 973, 978, 1042, 1061, 1061, 1109, 1119, 1140, 1147, 1172], "highest_longitudinal_frequency_at_gamma_cm-1": 1228, "frequencies_at_zone_boundary_cm-1": {"q = (1/2, 1/2, 1/2)": [37, 46, 52, 54, 73, 98, 118, 120, 150, 155, 210, 218, 236, 242, 243, 263, 266, 275, 284, 292, 307, 311, 331, 332, 361, 373, 383, 402, 405, 447, 483, 495, 526, 543, 552, 577, 581, 622, 646, 653, 690, 703, 819, 842, 851, 906, 921, 929, 958, 971, 994, 997, 1045, 1046, 1098, 1133, 1149, 1156, 1178, 1200], "q = (1, 0, 0) ≡ (0, 1, 0)": [40, 50, 57, 58, 64, 81, 96, 109, 130, 130, 162, 224, 231, 231, 234, 238, 240, 264, 296, 297, 300, 316, 320, 338, 344, 375, 382, 412, 434, 479, 481, 491, 493, 501, 548, 588, 601, 605, 622, 682, 743, 769, 825, 841, 850, 894, 918, 927, 934, 969, 990, 1041, 1060, 1061, 1089, 1114, 1126, 1156, 1166, 1193], "q = (1/2, 1/2, 0)": [44, 46, 59, 59, 66, 75, 86, 104, 108, 117, 146, 157, 200, 208, 221, 252, 255, 272, 287, 289, 313, 313, 349, 356, 362, 385, 400, 407, 439, 454, 467, 480, 525, 526, 559, 567, 597, 600, 650, 654, 752, 766, 816, 842, 851, 871, 915, 917, 969, 970, 988, 1041, 1059, 1060, 1086, 1112, 1130, 1140, 1167, 1195], "q = (0, 0, 1/2)": [45, 45, 50, 50, 83, 83, 148, 148, 167, 167, 192, 192, 232, 232, 256, 256, 270, 270, 282, 282, 307, 307, 341, 341, 355, 355, 412, 412, 439, 439, 461, 461, 533, 533, 566, 566, 601, 601, 660, 660, 685, 685, 850, 850, 872, 872, 917, 917, 971, 971, 985, 985, 1046, 1046, 1118, 1118, 1155, 1155, 1193, 1193], "q = (1, 0, 1/2)": [49, 49, 55, 55, 110, 110, 150, 150, 159, 159, 189, 189, 194, 194, 260, 260, 280, 280, 292, 292, 315, 315, 327, 327, 346, 346, 419, 419, 435, 435, 466, 466, 543, 543, 564, 564, 599, 599, 661, 661, 694, 694, 824, 824, 862, 862, 930, 930, 987, 987, 999, 999, 1046, 1046, 1116, 1116, 1156, 1156, 1176, 1176]}, "dispersion_cm-1": {"(ζ, 0, 0)": {"ζ = 0": [0, 0, 0, 48, 58, 61, 67, 71, 90, 101, 102, 133, 182, 209, 216, 240, 246, 275, 289, 312, 312, 329, 335, 370, 402, 404, 409, 422, 429, 431, 472, 478, 518, 523, 575, 579, 586, 609, 639, 671, 750, 768, 799, 804, 843, 897, 915, 946, 971, 973, 978, 1042, 1050, 1061, 1076, 1119, 1140, 1147, 1166, 1172], "ζ = 1/2*": [49, 49, 53, 56, 65, 77, 92, 114, 134, 136, 141, 147, 197, 200, 210, 219, 259, 263, 297, 303, 318, 320, 336, 359, 369, 387, 396, 433, 434, 440, 460, 472, 529, 531, 544, 583, 594, 611, 625, 674, 749, 767, 818, 839, 847, 874, 903, 948, 951, 979, 980, 1042, 1057, 1061, 1090, 1114, 1122, 1150, 1175, 1176], "ζ = 1": [40, 50, 57, 58, 64, 81, 96, 109, 130, 130, 162, 224, 231, 231, 234, 238, 240, 264, 296, 297, 300, 316, 320, 338, 344, 375, 382, 412, 434, 479, 481, 491, 493, 501, 548, 588, 601, 605, 622, 682, 743, 769, 825, 841, 850, 894, 918, 927, 934, 969, 990, 1041, 1060, 1061, 1089, 1114, 1126, 1156, 1166, 1193]}, "(0, ζ, 0)": {"ζ = 0": [0, 0, 0, 48, 58, 61, 62, 86, 90, 101, 101, 133, 182, 209, 216, 240, 244, 277, 288, 312, 312, 330, 335, 370, 396, 402, 404, 424, 431, 435, 472, 484, 523, 535, 546, 579, 586, 598, 658, 671, 750, 768, 799, 806, 843, 897, 915, 931, 958, 971, 973, 1042, 1061, 1061, 1083, 1109, 1119, 1146, 1172, 1210], "ζ = 1/2*": [36, 47, 58, 59, 61, 63, 88, 98, 104, 121, 122, 184, 189, 205, 215, 239, 268, 275, 292, 301, 314, 315, 341, 341, 371, 377, 411, 418, 419, 458, 483, 484, 520, 521, 544, 583, 585, 598, 651, 669, 751, 768, 807, 829, 845, 903, 906, 927, 956, 970, 979, 1040, 1060, 1061, 1092, 1110, 1117, 1156, 1165, 1203], "ζ = 1": [40, 50, 57, 58, 64, 81, 96, 109, 130, 130, 162, 224, 231, 231, 234, 238, 240, 264, 296, 297, 300, 316, 320, 338, 344, 375, 382, 412, 434, 479, 481, 491, 493, 501, 548, 588, 601, 605, 622, 682, 743, 769, 825, 841, 850, 894, 918, 927, 934, 969, 990, 1041, 1060, 1061, 1089, 1114, 1126, 1156, 1166, 1193]}, "(0, 0, ζ)": {"ζ = 0": [0, 0, 0, 48, 58, 61, 62, 71, 90, 101, 102, 133, 182, 209, 216, 240, 246, 275, 289, 312, 312, 329, 335, 370, 400, 402, 404, 409, 431, 454, 472, 478, 518, 523, 553, 579, 586, 611, 639, 671, 750, 768, 799, 804, 852, 897, 915, 931, 971, 973, 974, 978, 1042, 1061, 1099, 1119, 1140, 1147, 1172, 1228], "ζ = 1/4*": [41, 43, 49, 51, 86, 94, 103, 122, 140, 154, 178, 184, 184, 198, 202, 209, 257, 274, 296, 301, 321, 327, 328, 365, 370, 386, 403, 414, 435, 455, 460, 476, 526, 532, 558, 567, 583, 626, 630, 672, 711, 725, 830, 839, 852, 899, 903, 929, 969, 973, 977, 984, 1043, 1053, 1113, 1128, 1130, 1157, 1177, 1215], "ζ = 1/2": [45, 45, 50, 50, 83, 83, 148, 148, 167, 167, 192, 192, 232, 232, 256, 256, 270, 270, 282, 282, 307, 307, 341, 341, 355, 355, 412, 412, 439, 439, 461, 461, 533, 533, 566, 566, 601, 601, 660, 660, 685, 685, 850, 850, 872, 872, 917, 917, 971, 971, 985, 985, 1046, 1046, 1118, 1118, 1155, 1155, 1193, 1193]}}, "density_of_states": {"bin_width_cm-1": 100, "percent_of_modes": [10, 10, 13, 11, 9, 8, 6, 3, 6, 9, 5, 9, 0]}, "mean_frequency_cm-1": 537, "mean_frequency_by_element_cm-1": {"Ag": 92, "Si": 597, "B": 828, "O": 543}, "debye_temperature_of_the_mean_frequency_K": 1031, "widest_gap_cm-1": 27, "branch_groups": [{"branches": 42, "range_cm-1": [0, 769], "kinetic_energy_percent": {"O": 62, "Si": 20, "Ag": 14}}, {"branches": 12, "range_cm-1": [796, 1062], "kinetic_energy_percent": {"O": 45, "B": 34, "Si": 21}}, {"branches": 6, "range_cm-1": [1074, 1228], "kinetic_energy_percent": {"O": 74, "Si": 14, "B": 12}}], "zero_point_energy_meV_per_atom": 99.9, "vibrational_free_energy_meV_per_atom": {"50 K": 100, "100 K": 98, "200 K": 90, "298 K": 76, "600 K": 5, "1000 K": -139}, "vibrational_entropy_J_per_K_mol_atoms": {"50 K": 1.8, "100 K": 4.8, "200 K": 10.7, "298 K": 15.9, "600 K": 28.7, "1000 K": 40.1}, "isochoric_heat_capacity_J_per_K_mol_atoms": {"50 K": 2.8, "100 K": 6.0, "200 K": 11.3, "298 K": 15.1, "600 K": 21.0, "1000 K": 23.3}, "isochoric_specific_heat_at_298_K_J_per_g_K": 0.557, "mean_on_site_force_constant_N_per_m": {"Ag": 97, "Si": 740, "B": 481, "O": 392}, "rms_displacement_along_one_axis_at_298_K_Å": {"Ag": 0.139, "Si": 0.066, "B": 0.076, "O": 0.096}, "rms_displacement_along_one_axis_at_0_K_Å": {"Ag": 0.05, "Si": 0.04, "B": 0.051, "O": 0.058}, "rms_displacement_by_axis_at_298_K_Å": {"Ag": {"a": 0.164, "b": 0.158, "c": 0.091}, "Si": {"a": 0.068, "b": 0.068, "c": 0.066}, "B": {"a": 0.077, "b": 0.078, "c": 0.081}, "O": {"a": 0.099, "b": 0.103, "c": 0.089}}}, "ground_state": {"method": "r²SCAN", "program": "dft", "energy_above_hull_meV_per_atom": 37, "magnetic_order": "none"}, "notes_on_the_results": {"notes": ["The zone's boundary is listed only where a wave doubles the cell. The softest mode there has 84% of its kinetic energy on Ag and 10% on O, and moves the atoms mostly along b. Ag moves furthest."]}, "run_times": {"this_property": ["r²SCAN single point, 35 runs (20 atoms, 64 k-points): 12 to 30 s each on 4 vCPUs (AMD EPYC), summing to 10 min.", "r²SCAN single point, 107 runs (40 atoms, 32 k-points): 10 to 23 s each on 16 vCPUs (AMD EPYC), summing to 30 min.", "r²SCAN DFPT permittivity and Born charges with their ground state (20 atoms, 45 k-points, further k-points of its own for the field's response): 20 s on 16 vCPUs (AMD EPYC).", "phonopy, phonon spectrum and thermal properties from given force constants (20 atoms): 22 s on 4 vCPUs (Intel Xeon).", "phonopy, phonon density of states from given force constants (20 atoms): 9 s on 4 vCPUs (Intel Xeon).", "phonopy, phonon dispersion from given force constants (20 atoms): 2 s on 4 vCPUs (Intel Xeon).", "Together these used 8.7 vCPU-hours."]}}